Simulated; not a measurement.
{"formula": "C7H6FNO4", "space_group": "C2/c", "property": "effective masses", "method": {"name": "r²SCAN+rVV10 without spin–orbit coupling or phonons, as the bare bands' conductivity masses, averaged over each edge's carriers at 300 K", "program": "The DFT code and BoltzTraP2 26.3.1"}, "notes": ["A carrier's mass is the harmonic mean over directions.", "The distance to the next band is the least at one k-point, among the states within 0.1 eV of the edge.", "A density-of-states mass gives the effective density of states at 300 K, and can lie under the conductivity mass where a band isn't parabolic.", "Coordinates of k are in the reciprocal axes of the conventional cell.", "The remaining notes are on the crystal's structure and ground state.", "In a crystal of molecules, the gap in r²SCAN+rVV10 was typically 35 to 45% narrower than by G₀W₀ in our tests."], "values": {"electron_mass_mₑ": 4.1, "electron_masses_by_direction_mₑ": {"at 12° from the normal to the bc plane": 2.5, "along b": 5.8, "at 12° from c": 6.4}, "electron_density_of_states_mass_mₑ": 5.9, "effective_density_of_conduction_states_at_300_K_per_cm3": 3.6e+20, "conduction_bottom_at": "near k = (0.44, 0, −0.27)", "distance_to_the_next_conduction_band_eV": 0.06, "hole_mass_mₑ": 13, "hole_masses_by_direction_mₑ": {"along b": 9.0, "at 4° from the normal to the bc plane": 13, "at 4° from c": 28}, "hole_density_of_states_mass_mₑ": 10, "effective_density_of_valence_states_at_300_K_per_cm3": 8.2e+20, "valence_top_at": "zone-boundary point k = (0, 1, 0)", "distance_to_the_next_valence_band_eV": 0.0}, "structure": {"cell": {"a": 11.403, "b": 11.429, "c": 5.861, "beta": 107.17}, "sites": [["C", "4e", 0, 0.085, 0.25], ["C", "8f", 0.1006, 0.2667, 0.2355], ["C", "8f", 0.1033, 0.1456, 0.2366], ["C", "8f", 0.2154, 0.0799, 0.2308], ["H", "4e", 0, -0.0099, 0.25], ["H", "4e", 0, 0.4158, 0.25], ["H", "8f", 0.1147, 0.3986, 0.7604], ["H", "8f", 0.1765, 0.3213, 0.2253], ["O", "8f", 0.1915, 0.3513, 0.7619], ["O", "8f", 0.2163, 0.0266, 0.7229], ["N", "4e", 0, 0.3227, 0.25], ["F", "4e", 0, 0.547, 0.25]], "relaxed_in": "r²SCAN+rVV10", "starting_structure": "a measured one from the Crystallography Open Database"}, "ground_state": {"method": "r²SCAN+rVV10", "program": "dft", "energy_above_hull_meV_per_atom": 161, "magnetic_order": "none"}, "notes_on_the_results": {"notes": ["The remaining notes are on the crystal's structure and ground state.", "Its volume ends 6% smaller than in the measured structure from which it began. The calculation leaves out thermal and zero-point expansion."], "on_the_method": {"known_error": "We have no test on crystals of molecules or on bands as narrow as its electrons' and holes', whose masses depend strongly on the functional, and whose real carriers often hop as small polarons."}}, "run_times": {"this_property": ["r²SCAN+rVV10 single point with band energies, 6 runs (38 atoms, 30 k-points): from 4 s (bands at 1 k-point) to 30 s (bands at 264 k-points) on 16 vCPUs, summing to 1.8 min.", "BoltzTraP2, band interpolation and Boltzmann transport (38 atoms, 8 bands, 563 irreducible k-points): 6 s on 4 vCPUs (AMD EPYC).", "Together these used 30 vCPU-minutes."]}}